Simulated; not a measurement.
{"step": "NH3* → NH2* + H*", "covered_by": "NH*, 6 in the cell, or 5.9 a nm²", "face": "Ru(0001)", "about": "Part of a network of reactions for the thermal atomic layer deposition of Ru on itself. The slab was cut from the crystal at rev-vdW-DF2's lattice (a = 2.711, c = 4.276 Å), and is 6.4 Å thick, with its lowest 50% of atoms held. In rev-vdW-DF2's tests of this slab with Cl, CO and an adatom, a finer k-mesh than the energies' moved an energy of adsorption by up to 0.01 eV (0.5%), a wider cell (where the site was the same) by 0.01 eV (0.6%), and more held layers by 0.07 eV (3.3%), where the percentages are of those energies' mean size.", "method": "Plane-wave PAW DFT in our DFT code. rev-vdW-DF2 made the structures and vibrations, from starts that learned potentials proposed, and r²SCAN+rVV10, optB88-vdW and RPBE are single points on those structures. optB88-vdW is close kin to rev-vdW-DF2, so their agreement shows little. RPBE has no dispersion, so it binds large fragments too weakly, to the slab and to each other. A star marks what is adsorbed. Energies are electronic, with no zero-point energy unless they say so. PET-MAD ran with D3 dispersion. The slab is Ru64, with its lowest 32 atoms held, in a cell of 1.02 nm² by 22.5 Å, with a dipole correction. Its k-mesh is 2×2 shifted for structures and 3×3 shifted for energies, which are extrapolated from a Gaussian smearing of 0.2 eV. Each energy had a search for lower electronic states. rev-vdW-DF2's also tested for a magnet, and the other methods have spin only where it found one. In a bond or a structure the slab's atoms are marked (s) and the layer's (l), and z is from the slab's highest atom under the layer alone. Atoms count as bonded within 1.22 times the sum of their covalent radii plus 0.1 Å, and hollows of different stacking aren't told apart. Wavenumbers are with the slab held still, so by the reduced mass the stretch of a bond to one of its atoms is too low, by up to about half where that atom is much the lighter. The layer is held still too, so the stretch of a heavy atom's bond to one of its light atoms can be several times too low. The layer's copies are spectators, and whatever the equation names is added to them. Every structure has that same count, which stay whole on the slab but are arranged anew, and its energy is taken against the layer alone, as its own search arranged it, which needn't be the lowest way. What is added can squeeze the spectators into the rest of a small cell, which can cost more than on a wide face at this coverage. Only a metal atom that is added, bare or in a complex, may bond to spectators, and not if one of its ligands is their like. Any other bond to one counts as another species, and so as another step. Whether such a layer would form, or last at a process's temperature, isn't tested here. Each reactant and product is at its lowest found, in a cell of its own with the whole layer.", "the_layer_alone_in_rev-vdW-DF2": {"copies_by_their_bonds": {"N to 3 Ru": 6}}, "search": "The learned potential PET-MAD began 18 scans and 40 guesses with the bonds half made, tried tops in 64 further arrangements of the spectators, and refined the lowest. DFT tried 3 of its lowest paths, and a lower one may exist. Moves between sites, of the spectators too, are taken to be faster than the step.", "known_errors": ["Against 15 barriers of small molecules on Ru, Rh, Ir and NiAl, derived from measurements (three are those of functionals that match molecular beams, one of them RPBE), the mean absolute error was 0.41 eV (46% of the mean size) in rev-vdW-DF2, 0.50 (55%) in r²SCAN+rVV10, 0.35 (39%) in optB88-vdW and 0.16 (18%) in RPBE. On average rev-vdW-DF2 put the 7 from the gas 0.56 eV (77%) too low, the 5 splittings on the surface 0.29 eV (31%) too low and the 3 recombinations 0.28 eV (22%) too high. In rev-vdW-DF2, 29 differences between them of over 0.2 eV (0.87 on average) were 58% off, and 86% had the right sign. So rev-vdW-DF2 missed our pass mark (0.2 eV and 25%, with differences under 50% off and 85% right in sign). RPBE met it. Trends between faces are barely tested. No measured case had a halogen, a precursor or a large ligand, or was on Mo or a silicide.", "That check is of clean faces. Among spectators only two values were checked, water's binding among O on Ru and CO's barrier to burning among O on Rh (with 0.44 of a layer, against the measured 0.5), and the mean absolute error was 0.18 eV (20% of the mean size) in rev-vdW-DF2, 0.33 (37%) in r²SCAN+rVV10, 0.18 (21%) in optB88-vdW and 0.27 (30%) in RPBE. These are too few for a pass.", "A lower arrangement may exist. A fragment that is no step's reactant has seldom had such a start.", "Of 161 random states and tops on covered faces, a search twice as long from another seed found one lower by over 0.1 eV for 29 (18%), by 1.12 eV at most, and only a higher one for 25. It found one for 1 of the 2 that had none.", "In 14 random cases with no spin in the narrower cells, VASP's r²SCAN+rVV10 gave the saddles' heights over their two ends within 0.008 eV of this program's on average (1.0% of their mean size), and 0.04 eV at worst."], "outcome": "The top is a saddle that was converged on DFT's forces, with a negative curvature along its mode. DFT relaxations from its two sides gave the structures before and after it. Those could stop at 0.05 eV/Å, so either may be a shelf and no true minimum.", "top_above_the_reactants_eV": {"covered": {"rev-vdW-DF2": 1.17, "r²SCAN+rVV10": 1.25, "optB88-vdW": 1.21, "RPBE": 1.23, "range": "0.08 eV, 7% of their mean size (0.08 eV without RPBE)"}, "clean": {"rev-vdW-DF2": 1.21, "r²SCAN+rVV10": 1.24, "optB88-vdW": 1.27, "RPBE": 1.36}}, "top_above_the_free_molecule_eV": {"covered": {"rev-vdW-DF2": 0.24, "r²SCAN+rVV10": 0.17, "optB88-vdW": 0.28, "RPBE": 0.96, "range": "0.79 eV, 192% of their mean size (0.11 eV without RPBE)", "signs": "agree"}, "clean": {"rev-vdW-DF2": 0.03, "r²SCAN+rVV10": -0.06, "optB88-vdW": 0.1, "RPBE": 0.72}}, "top_above_the_products_eV": {"covered": {"rev-vdW-DF2": 1.36, "r²SCAN+rVV10": 1.4, "optB88-vdW": 1.32, "RPBE": 1.37, "range": "0.08 eV, 6% of their mean size (0.08 eV without RPBE)"}, "clean": {"rev-vdW-DF2": 1.39, "r²SCAN+rVV10": 1.48, "optB88-vdW": 1.39, "RPBE": 1.38}}, "reaction_energy_eV": {"covered": {"rev-vdW-DF2": -0.19, "r²SCAN+rVV10": -0.15, "optB88-vdW": -0.11, "RPBE": -0.14, "range": "0.08 eV, 54% of their mean size (0.08 eV without RPBE)", "signs": "agree"}, "clean": {"rev-vdW-DF2": -0.18, "r²SCAN+rVV10": -0.24, "optB88-vdW": -0.12, "RPBE": -0.01}}, "rise_of_the_top_from_the_clean_face_eV": {"rev-vdW-DF2": 0.21, "r²SCAN+rVV10": 0.24, "optB88-vdW": 0.18, "RPBE": 0.24, "range": "0.06 eV, 28% of their mean size (0.06 eV without RPBE)", "signs": "agree"}, "rates": {"about": "By transition-state theory, at kT/h over the highest in free energy of the top and the two sides, with no tunnelling, diffusion or count of equivalent paths. Where two fragments meet, a constant is per site, and is to be multiplied by both coverages. The adsorbate's atoms vibrate harmonically on a rigid slab, with imaginary modes and those under 50 cm⁻¹ raised to that, which understates the entropy of what is loosely bound. They leave out the layer's own vibrations and the entropy of its arrangements.", "°C": [200, 300, 400], "forward": {"rev-vdW-DF2_zero_point_change_to_the_top_eV": -0.26, "rev-vdW-DF2_prefactor_over_the_top_at_300_°C_per_s": "6.0e+12", "log10_rate_constant_per_s": {"rev-vdW-DF2": [3.0, 4.8, 6.1], "r²SCAN+rVV10": [2.1, 4.1, 5.4], "optB88-vdW": [2.6, 4.4, 5.7], "RPBE": [2.3, 4.2, 5.6], "range": [0.9, 0.7, 0.7], "range_without_RPBE": [0.9, 0.7, 0.7]}}, "backward": {"rev-vdW-DF2_zero_point_change_to_the_top_eV": -0.11, "rev-vdW-DF2_prefactor_over_the_top_at_300_°C_per_s": "3.1e+13", "log10_rate_constant_per_s": {"rev-vdW-DF2": [0.0, 2.5, 4.2], "r²SCAN+rVV10": [-0.5, 2.1, 3.9], "optB88-vdW": [0.4, 2.8, 4.5], "RPBE": [-0.1, 2.4, 4.1], "range": [0.9, 0.7, 0.6], "range_without_RPBE": [0.9, 0.7, 0.6]}}, "from_the_gas": {"about": "Of an ideal gas that is trapped at every collision, and then either leaves or takes this step, on 15 sites a nm². It assumes a free way to where the path begins, which may be a ready hole in the layer, so the real chance may be orders of magnitude lower.", "collisions_per_site_and_s_at_10_Pa": [20000.0, 18000.0, 16000.0], "log10_chance_per_collision_if_the_way_in_is_free": {"rev-vdW-DF2": [-4.0, -3.7, -3.5], "r²SCAN+rVV10": [-3.3, -3.2, -3.0], "optB88-vdW": [-4.5, -4.1, -3.8], "RPBE": [-11.7, -10.1, -8.9], "range": [8.4, 6.9, 5.9], "range_without_RPBE": [1.2, 0.9, 0.8]}}}, "in_rev-vdW-DF2": {"apart": {"NH3*": "N to 1 Ru", "H*": "H to 3 Ru", "NH2*": "N to 2 Ru"}, "along_the_path": {"before": {"eV_against_the_top_on_the_structures_mesh": -1.19, "parting_N1–H4_Å": 1.02, "bonded": "N to 1 Ru"}, "top": {"eV_against_the_top_on_the_structures_mesh": 0.0, "parting_N1–H4_Å": 1.64, "bonded": "N to 1 Ru; H to 1 Ru"}, "after": {"eV_against_the_top_on_the_structures_mesh": -0.77, "parting_N1–H4_Å": 2.69, "bonded": "N to 2 Ru; H to 3 Ru"}}, "at_the_top": {"bonds_to_the_slab_Å": {"N1–Ru(s)": [2.08], "H4–Ru(s)": [1.74]}, "own_bonds_Å": {"N1–H2": 1.02, "N1–H3": 1.02}, "bader_charge_e": -0.29, "bader_charges_e": {"N1": -1.03, "H2": 0.33, "H3": 0.34, "H4": 0.07}, "work_function_eV": {"the_layer_alone": 3.56, "with_it": 3.52}, "wavenumbers_cm-1": "720i 173 232 317 369 466 587 684 1061 1432 3353 3476", "to_the_nearest_spectators_Å": ["H4–N(l) 2.48", "H4–N(l) 2.58", "H2–N(l) 2.65"], "structure_Å": "N1 0.00 0.00 1.96; H2 0.62 0.66 2.44; H3 -0.01 -0.91 2.43; H4 -1.44 0.46 1.30; Ru(s) 0.12 -0.05 -0.12; Ru(s) -2.56 0.00 0.05; N(l) -2.55 -1.75 1.12; N(l) -4.01 0.72 1.23; N(l) 2.85 1.53 1.31"}}, "doubts": ["The barrier to getting through the layer from the gas has no estimate here, and may be what limits this step."], "run_times": ["a search for a fragment's layers with the learned potential PET-MAD (104 atoms): 1,012 s on 16 vCPUs (AMD EPYC).", "anneals by molecular dynamics, and relaxations with a learned potential, and not DFT (76 atoms): 72 s on one shared H100.", "relaxations with a learned potential, and not DFT (76 atoms): 1 s on one shared H100.", "rev-vdW-DF2 relaxation of a slab in our DFT code, 4 runs (76 atoms): 35 to 54 s each on 16 vCPUs (AMD EPYC).", "rev-vdW-DF2 single point on a slab in our DFT code, with a search for lower electronic states, 3 runs (76 to 80 atoms): 16 to 322 s each on 16 vCPUs (AMD EPYC).", "a search for a fragment's poses with the learned potential PET-MAD (68 atoms): 71 s on 16 vCPUs (AMD EPYC).", "a search for a step's saddles with the learned potential PET-MAD, 2 runs (68 to 80 atoms): 505 to 739 s each on 16 vCPUs (AMD EPYC).", "a search for a fragment's poses among spectators with the learned potential PET-MAD (80 atoms): 115 s on 16 vCPUs (AMD EPYC).", "rev-vdW-DF2 search for a saddle and its ends in our DFT code, with the learned potential PET-MAD choosing the steps (80 atoms): 550 s on 16 vCPUs (AMD EPYC).", "r²SCAN+rVV10 single point on a slab in our DFT code, with a search for lower electronic states, 2 runs (76 to 80 atoms): 106 to 110 s each on 16 vCPUs (AMD EPYC).", "optB88-vdW single point on a slab in our DFT code, with a search for lower electronic states, 2 runs (76 to 80 atoms): 42 to 51 s each on 16 vCPUs (AMD EPYC).", "RPBE single point on a slab in our DFT code, with a search for lower electronic states, 2 runs (76 to 80 atoms): 30 s each on 16 vCPUs (AMD EPYC).", "rev-vdW-DF2 force constants of an adsorbate by finite differences in our DFT code (80 atoms): 233 s on 16 vCPUs (AMD EPYC)."]}